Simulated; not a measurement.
{"formula": "LaTcSi", "space_group": "P4/nmm", "property": "plasma frequency and Fermi velocity", "method": {"name": "r²SCAN", "program": "The DFT code and BoltzTraP2 26.3.1", "known_error": "In our tests on 28 metals, its plasma frequencies missed the measured ones by 13% in the median and were mostly too high, most of all in the magnets Fe and FeSn, at 1.7 and 2.6 times the measured."}, "notes": ["BoltzTraP2 interpolated the bands from 390 irreducible k-points. The sums over the Fermi surface are at 300 K, without spin–orbit coupling. The plasma frequency is Drude's, unscreened. All electrons are taken to have one mean free path λ, which isn't calculated. Correlations that make electrons heavier are left out."], "values": {"plasma_frequency_eV": 2.54, "rms_fermi_velocity_1e5_m_per_s": 3.16, "resistivity_times_mean_free_path_1e-16_ohm_m2": 25.9, "lowest_plasma_frequency_eV": 2.39, "highest_plasma_frequency_eV": 2.61, "resistivity_times_mean_free_path_along_best_axis_1e-16_ohm_m2": 25.4, "resistivity_times_mean_free_path_along_worst_axis_1e-16_ohm_m2": 27.0}, "structure": {"origin_choice": 2, "cell": {"a": 4.425, "c": 6.734}, "sites": [["La", "2c", 0.25, 0.25, 0.309], ["Tc", "2a", 0.75, 0.25, 0], ["Si", "2c", 0.25, 0.25, 0.8366]], "relaxed_in": "r²SCAN", "starting_structure": "a calculated one from the Open Quantum Materials Database"}, "ground_state": {"method": "r²SCAN", "program": "dft", "energy_above_hull_meV_per_atom": 0, "magnetic_order": "none"}, "notes_on_the_results": {"notes": ["The plasma frequency is 2.61 eV in the ab plane and 2.39 along c, with a root mean square of 2.54. On their own k-mesh, these sums have 0.54 states per eV and atom at the Fermi level.", "The resistivity times λ is 25.4 × 10⁻¹⁶ Ω m² in the ab plane and 27.0 along c, with a harmonic mean of 25.9."]}, "run_times": {"this_property": ["r²SCAN single point with band energies, 2 runs (6 atoms, 384 k-points): 24 s (bands at 72 k-points) and 30 s (bands at 160 k-points) on 4 vCPUs (Intel Xeon).", "r²SCAN single point with band energies, 3 runs (6 atoms, 384 k-points): from 10 s to 16 s (both of those: bands at 320 k-points) on 16 vCPUs (Intel Xeon), summing to 41 s.", "BoltzTraP2, band interpolation and Boltzmann transport, 3 runs (6 atoms, 8 bands): from 3 s (160 irreducible k-points) to 9 s (72 irreducible k-points) on 4 vCPUs (Intel Xeon), summing to 18 s.", "Together these used 16 vCPU-minutes."]}}